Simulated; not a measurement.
{"formula": "La2PdPtZn", "space_group": "P2_1/m", "property": "relaxed structure and formation energy", "method": {"name": "r²SCAN", "program": "our DFT code", "known_error": "On alloys and other crystals with few anions or none in our tests, it missed measured formation enthalpies by 0.05 eV per atom and volumes by 1.5% on average. Its competing phases and elements may have used any of our builds. Put on one zero, their energies agreed within 0.13 meV per atom in nine of ten, but about one magnetic run in fifty ended in another state."}, "notes": ["A learned potential took the relaxation's first steps, and DFT finished it. No distortion of lower symmetry was looked for, except any that an order of spins or orbitals brings, so the crystal may be unstable against one.", "The values with spin–orbit coupling rest on a further run, with no atom moved. All the others leave it out. In our tests on six compounds, our DFT code and VASP differed by 0.01 eV per atom on average in the coupling's effect on the formation energy.", "The hull is built from a list of measured and predicted phases of these elements, in the same method. Most of those were relaxed by a learned potential and then loosely by DFT, which in a few left the potential's cell as it was.", "In our tests the cohesive energies of 22 transition metals missed by 0.4 eV per atom on average, and a compound carries its elements' errors in proportion.", "The states at the Fermi level are averaged over about 0.1 eV.", "A label such as La1 counts that element's sites, in the structure's order.", "The formation energy is relative to double hcp La, fcc Pd (ferromagnetic in r²SCAN, unlike the real metal; the moments lower that metal by about 10 meV per Pd atom), fcc Pt and hcp Zn.", "Our list of phases has no other structure of this formula, so none was compared."], "structure": {"cell": {"a": 7.371, "b": 4.339, "c": 7.995, "beta": 111.6}, "sites": [["La", "2e", 0.0388, 0.25, 0.2034], ["La", "2e", 0.6247, 0.25, 0.358], ["Pd", "2e", 0.6717, 0.25, 0.8463], ["Pt", "2e", 0.0983, 0.25, 0.6175], ["Zn", "2e", 0.3494, 0.25, 0.9481]], "relaxed_in": "r²SCAN", "before_relaxation": {"source": "a calculated one from the Alexandria database", "space_group": "P2_1/m", "cell": {"a": 7.376, "b": 4.367, "c": 7.98, "beta": 111.23}, "sites": [["La", "2e", 0.0385, 0.25, 0.2026], ["La", "2e", 0.6263, 0.25, 0.3641], ["Pd", "2e", 0.6716, 0.25, 0.8353], ["Pt", "2e", 0.0971, 0.25, 0.6167], ["Zn", "2e", 0.3507, 0.25, 0.9494]]}}, "values": {"formation_energy_eV_per_atom": -0.872, "energy_above_hull_meV_per_atom": 71, "cohesive_energy_eV_per_atom": 4.69, "band_gap_eV": 0.0, "states_at_fermi_level_per_eV_per_atom": 0.61, "unenhanced_sommerfeld_coefficient_mJ_per_K2_per_mol_of_atoms": 1.44, "density_g_per_cm3": 9.01, "volume_Å3_per_atom": 23.77, "magnetic_order": "none", "formation_energy_with_spin_orbit_eV_per_atom": -0.86, "band_gap_with_spin_orbit_eV": 0.0, "states_at_fermi_level_with_spin_orbit_per_eV_per_atom": 0.61, "dimensions_of_bonding": 3, "is_polar": false, "nearest_neighbours_Å": {"Pt–Zn": 2.61, "Pd–Zn": 2.76, "La–Pt": 2.94}, "neighbours": {"La1": "3 Pt (2 at 2.97 and 1 at 3.18 Å), 3 Pd (1 at 3.13 and 2 at 3.17 Å), 3 Zn (2 at 3.44 and 1 at 3.58 Å) and 6 La at 3.69 to 4.09 Å", "La2": "3 Pt (2 at 2.94 and 1 at 3.34 Å), 3 Pd (2 at 3.09 and 1 at 3.79 Å), 3 Zn (1 at 3.16 and 2 at 3.33 Å) and 6 La at 3.69 to 4.09 Å", "Pd": "3 Zn (2 at 2.76 and 1 at 2.78 Å) and 6 La (5 at 3.09 to 3.17 and 1 at 3.79 Å)", "Pt": "1 Zn at 2.61 Å, 2 Pt at 2.89 Å and 6 La at 2.94 to 3.34 Å", "Zn": "1 Pt at 2.61 Å, 3 Pd (2 at 2.76 and 1 at 2.78 Å), 2 Zn at 2.99 Å and 6 La at 3.16 to 3.58 Å [distorted cuboctahedron]"}, "shortest_distances_of_other_pairs_Å": {"Pd–Pt": 3.94}, "lowest_mixture_of_other_formulas": [{"formula": "LaPdZn", "space_group": "Pnma", "share_of_atoms": 0.6, "formation_energy_eV_per_atom": -0.723, "structure_is_from": "the Materials Project"}, {"formula": "LaPt", "space_group": "Cmcm", "share_of_atoms": 0.4, "formation_energy_eV_per_atom": -1.273, "structure_is_from": "the Materials Project"}], "energy_above_that_mixture_meV_per_atom": 71}, "notes_on_the_results": {"notes": ["No lower state came from starting with parallel or opposed spins."]}, "run_times": {"relaxation_and_ground_state": ["The learned potential PET-MAD, first guess at the structure, which DFT may not use (10 atoms): 9 s on 4 vCPUs (Intel Xeon).", "Our DFT code, r²SCAN single point, 2 runs (10 atoms): 17 s (140 k-points, light settings) and 26 s (48 k-points, spin-polarised) on 4 vCPUs (AMD EPYC).", "Our DFT code, r²SCAN single point, 9 runs: from 10 s to 20 s (both of those: 10 atoms, 140 k-points, spin-polarised, light settings) on 16 vCPUs (AMD EPYC), summing to 2.2 min.", "Our DFT code, r²SCAN relaxation (10 atoms, 168 k-points, 8 steps): 20 s on 16 vCPUs (AMD EPYC).", "Our DFT code, r²SCAN single point with band energies (10 atoms, 200 k-points, bands at 281 k-points): 19 s on 16 vCPUs (AMD EPYC).", "Our DFT code, r²SCAN single point with density of states (10 atoms, 80 k-points, 640-point k-mesh for the density of states): 9 s on 16 vCPUs (AMD EPYC).", "Our DFT code, r²SCAN+SOC single point with density of states (10 atoms, 80 k-points, 640-point k-mesh for the density of states): 46 s on 16 vCPUs (AMD EPYC).", "Together these used 64 vCPU-minutes."]}}